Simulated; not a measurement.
{"formula": "La3YO6", "space_group": "R-3", "property": "Raman spectrum", "method": {"name": "harmonic modes at Γ, from force constants, Born charges and Raman tensors by perturbation theory in r²SCAN, with Placzek's formula for a powder's areas at 532 nm and 300 K, off resonance", "program": "The DFT code, with our own scripts for the modes, their symmetries and their areas", "known_error": "In our tests on 40 insulators, half of 110 measured Raman lines were met within 1.4%, and nine in ten within 7%; the line of largest area was the one that is measured strongest in 8 of 10 crystals (whose spectra we took from memory), and no efficiency was set against a measured one."}, "notes": ["Strongest means of largest area. Widths aren't calculated, and a narrow line may stand taller.", "Only a few kinds of bond are examined in naming a mode's motion, so it may also stretch others.", "The remaining notes are on the crystal's structure and ground state.", "The gap in r²SCAN is typically 20 to 30% too narrow, by our tests."], "caution": "The crystal's structure or ground state is in some doubt; see the notes after the results.", "structure": {"cell": {"a": 10.145, "c": 11.787}, "sites": [["La", "18f", 0.0384, 0.2661, 0.2089], ["Y", "3a", 0, 0, 0], ["Y", "3b", 0, 0, 0.5], ["O", "18f", 0.0274, 0.1845, 0.8776], ["O", "18f", 0.0303, 0.2121, 0.4056]], "relaxed_in": "r²SCAN", "starting_structure": "a calculated one from the Alexandria database"}, "values": {"lines_allowed_by_symmetry": 18, "strongest_line_cm-1": 284, "strongest_line_percent_of_area": 28, "strongest_line_efficiency_1e-9_per_cm_per_sr": 150, "total_efficiency_1e-9_per_cm_per_sr": 550, "lines": [{"frequency_cm-1": 106, "symmetry": "Ag", "area_percent_of_strongest": 8, "kinetic_energy_and_motion": "La 98%"}, {"frequency_cm-1": 121, "symmetry": "Eg", "area_percent_of_strongest": 13, "kinetic_energy_and_motion": "La 98%"}, {"frequency_cm-1": 128, "symmetry": "Ag", "area_percent_of_strongest": 16, "kinetic_energy_and_motion": "La 100%"}, {"frequency_cm-1": 148, "symmetry": "Eg", "area_percent_of_strongest": 14, "kinetic_energy_and_motion": "La 97%"}, {"frequency_cm-1": 187, "symmetry": "Ag", "area_percent_of_strongest": 1, "kinetic_energy_and_motion": "La 97%"}, {"frequency_cm-1": 204, "symmetry": "Eg", "area_percent_of_strongest": 10, "kinetic_energy_and_motion": "La 88%"}, {"frequency_cm-1": 235, "symmetry": "Eg", "area_percent_of_strongest": 50, "kinetic_energy_and_motion": "O 88%"}, {"frequency_cm-1": 243, "symmetry": "Ag", "area_percent_of_strongest": 5, "kinetic_energy_and_motion": "O 100%; stretches La–O"}, {"frequency_cm-1": 284, "symmetry": "Eg", "area_percent_of_strongest": 100, "kinetic_energy_and_motion": "O 98%; stretches La–O"}, {"frequency_cm-1": 294, "symmetry": "Ag", "area_percent_of_strongest": 7, "kinetic_energy_and_motion": "O 99%; stretches La–O"}, {"frequency_cm-1": 310, "symmetry": "Eg", "area_percent_of_strongest": 27, "kinetic_energy_and_motion": "O 98%; stretches La–O"}, {"frequency_cm-1": 316, "symmetry": "Ag", "area_percent_of_strongest": 32, "kinetic_energy_and_motion": "O 99%; stretches La–O"}, {"frequency_cm-1": 325, "symmetry": "Ag", "area_percent_of_strongest": 11, "kinetic_energy_and_motion": "O 99%; stretches La–O"}, {"frequency_cm-1": 358, "symmetry": "Eg", "area_percent_of_strongest": 31, "kinetic_energy_and_motion": "O 100%; stretches La–O"}, {"frequency_cm-1": 405, "symmetry": "Eg", "area_percent_of_strongest": 17, "kinetic_energy_and_motion": "O 100%; stretches La–O and Y–O"}, {"frequency_cm-1": 509, "symmetry": "Eg", "area_percent_of_strongest": 6, "kinetic_energy_and_motion": "O 99%; stretches La–O"}, {"frequency_cm-1": 533, "symmetry": "Ag", "area_percent_of_strongest": 5, "kinetic_energy_and_motion": "O 99%; stretches Y–O and La–O"}, {"frequency_cm-1": 557, "symmetry": "Ag", "area_percent_of_strongest": "<1", "kinetic_energy_and_motion": "O 99%; stretches Y–O and La–O"}], "optical_modes_by_where_symmetry_allows_them": {"Raman": "9Ag + 9Eg", "infrared": "10Au + 10Eu"}, "mean_electronic_permittivity": 3.95}, "ground_state": {"method": "r²SCAN", "program": "dft", "energy_above_hull_meV_per_atom": 4, "magnetic_order": "none"}, "notes_on_the_results": {"notes": ["A separate calculation of its harmonic spectrum, by frozen waves, found no imaginary mode at its own wavevectors.", "The remaining notes are on the crystal's structure and ground state.", "Learned potentials relaxed some other structures of this formula and put them higher, and DFT didn't calculate them, so one may still be lower."]}, "run_times": {"this_property": ["r²SCAN DFPT Γ-point phonons, permittivity and Born charges with their ground state (20 atoms, 32 k-points, further k-points of its own for the field's response): 32 s on 16 vCPUs (AMD EPYC).", "r²SCAN DFPT Raman tensors and χ⁽²⁾ with their ground state (20 atoms, 3×3×3 k-mesh, further k-points of its own for the field's response): 43 s on 16 vCPUs (AMD EPYC).", "Together these used 20 vCPU-minutes."]}}